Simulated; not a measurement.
{"formula": "VFeRuSi", "space_group": "F-43m", "property": "optical response and colour of a metal", "method": {"name": "r²SCAN", "program": "dft", "known_error": "In our tests on 21 metals, its reflectance near 633 nm missed the measured one by 4 percentage points in the median, but by 19 to 28 in copper, TiN and AuAl₂, and in an earlier test by 38 in VN."}, "notes": ["The spectrum is that of independent particles, without local fields or spin–orbit coupling. The free electrons' damping isn't calculated, but taken as 0.1 eV. The transitions between bands are smeared by 0.1 eV, and their lifetimes, which would smooth peaks and dips, are left out.", "A reflectance is a flat surface's at normal incidence, and the colour is that of its mirror reflection in daylight. They and ε are means over polarisations. The film is free-standing and has that mean ε, and the sunlight is AM1.5G. The sphere is far smaller than the wavelength, and a value for a range is a mean over photon energy.", "These are the figures of the magnetic order that is given, and can change much with that order. The plasma energy and colour can be far off if the moments are false. Its magnetic order, with its orbitals, has less symmetry than the structure, and so adds to any difference between polarisations. Domains, or warmth, would average that part out.", "The lowest plasmon is taken as the first energy at which ε₁ rises through zero with an ε₂ under 2, or under 5 if that zero is sharp. The strongest peak of energy loss can lie far higher. Over 8 eV ε₁ often grazes zero, so the plasmon can be many eV wide, and another zero could have counted. Its energy hasn't been tested against measurement.", "The remaining notes are on the crystal's structure and ground state.", "r²SCAN puts the magnetic metals Cr, Fe and Co too low in energy beside many of their compounds, so one that has been made can seem unstable, most of all where that element is among its competing phases.", "r²SCAN can give a metal moments that are too large, or that the real one lacks, and can choose the wrong order."], "caution": "The crystal's structure or ground state is in some doubt; see the notes after the results.", "values": {"unscreened_plasma_energy_of_free_electrons_eV": 2.75, "polarisation_of_plasmon_and_onset": "in the direction in which the crystal conducts best", "lowest_plasmon_eV": 21.06, "interband_onset_eV": null, "reflectance_percent": {"450 nm": 57, "550 nm": 54, "633 nm": 55, "650 nm": 55}, "permittivity_at_633_nm": {"ε1": 12, "ε2": 28}, "interband_ε2": {"0.5 eV": 43, "0.75 eV": 28, "1 eV": 34, "1.25 eV": 28, "1.5 eV": 28, "2 eV": 27, "3 eV": 26, "5 eV": 12}, "colour_CIELAB": {"L*": 79, "a*": 1, "b*": -2, "C*": 2}, "sunlight_absorbed_by_an_opaque_piece_percent": 44, "daylight_through_a_10_nm_film_percent": 15, "width_of_hyperbolic_range_eV": null, "absorption_of_a_small_sphere_in_water_um2_per_um3": {"400 to 700 nm": 8.2, "700 to 1350 nm": 3.3}, "mean_interband_ε2_from_800_to_2500_nm": 31}, "structure": {"cell": {"a": 5.797}, "sites": [["V", "4a", 0, 0, 0], ["Fe", "4c", 0.25, 0.25, 0.25], ["Ru", "4d", 0.75, 0.75, 0.75], ["Si", "4b", 0.5, 0.5, 0.5]], "relaxed_in": "r²SCAN", "starting_structure": "a calculated one from the Open Quantum Materials Database"}, "ground_state": {"method": "r²SCAN", "program": "dft", "energy_above_hull_meV_per_atom": 38, "magnetic_order": "antiferromagnetic"}, "notes_on_the_results": {"notes": ["The free electrons' plasma energy is 2.75 eV (3.0 along c, 2.6 along b and 2.6 along a). The plasmon is given for light polarised in the direction in which the crystal conducts best. That polarisation's ε₁ first rises through zero at 0.72 eV, but with an ε₂ of 35 that is too damped to count as a plasmon. The lowest zero that is sharp, or has little loss, is the plasmon at 21.06 eV.", "For light polarised in the direction in which the crystal conducts best, the ε₂ of the transitions between bands is already over 1 at 0.3 eV, the lowest energy that is looked at, so no onset is given. A clear window, in which it stays under 1 just above the plasmon, is looked for only where the plasmon lies under 5 eV.", "At 633 nm, depending on the polarisation, the reflectance runs from 53 to 56%, a contrast of 3 points.", "The absorption of a small sphere of it in water has no strong, clear peak between 0.5 and 5 eV, but rises to 43 μm² per μm³ by 5 eV. The sphere's plasmon needs ε₁ near −3.5 and a small ε₂.", "From 0.42 eV to 0.71 eV, ε₁ is negative for one polarisation and positive for another, and that is the widest of several such stretches. But to count as hyperbolic it has to be larger in size than ε₂ in both, and no such range is 0.05 eV wide. Within that stretch it comes nearest at 0.64 eV, where ε is −2.6 + 46i along c and 16 + 32i along b.", "The order of its spins splits polarisations that the structure makes alike, so its contrast between polarisations and any hyperbolic range may owe something to that order, and aren't given as values.", "The remaining notes are on the crystal's structure and ground state.", "In its magnetic order, a distortion strains the crystal by up to 1.9%, which is averaged out in the structure that is given."]}, "run_times": {"this_property": ["r²SCAN single point with independent-particle optics (8 atoms, 864 k-points, 114 bands, k·p interpolation between the k-points, spin-polarised): 3.7 min on 4 vCPUs (AMD EPYC)."]}}